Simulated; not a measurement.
{"formula": "RbTl(SeO4)2", "space_group": "R-3", "property": "spin–orbit splittings at the band edges", "method": {"name": "r²SCAN with spin–orbit coupling", "program": "dft", "known_error": "In our tests on 11 semiconductors with no atom heavier than tellurium, r²SCAN's split-off energies were typically 5% under the measured ones (in Carrier and Wei, arXiv:cond-mat/0403409), while its gaps are usually too narrow, and its spin splittings have had only one test against measurement (Sakano et al., arXiv:1205.3005)."}, "notes": ["The bands, and so the gap, were made self-consistent with spin–orbit coupling, with no atom moved.", "The crystal has an inversion, which with time reversal keeps every level twofold, so no band's spins are split.", "Coordinates of k are in the reciprocal axes of the conventional cell.", "The remaining notes are on the crystal's structure and ground state.", "The gap in r²SCAN is typically 20 to 30% too narrow, by our tests."], "structure": {"cell": {"a": 5.138, "c": 25.677}, "sites": [["Rb", "3a", 0, 0, 0], ["Tl", "3b", 0, 0, 0.5], ["Se", "6c", 0, 0, 0.2408], ["O", "6c", 0, 0, 0.3038], ["O", "18f", -0.0027, 0.3038, 0.2193]], "relaxed_in": "r²SCAN", "starting_structure": "a calculated one from the Alexandria database"}, "values": {"r²SCAN_gap_without_the_coupling_eV": 2.67, "r²SCAN_gap_with_the_coupling_eV": 2.67, "valence_top_at": "zone-boundary point k = (0, 0, 1.5)", "conduction_bottom_at": "Γ", "valence_spin_splitting_meV": 0, "valence_spin_splitting_coefficient_α_eV_Å": 0, "conduction_spin_splitting_meV": 0, "conduction_spin_splitting_coefficient_α_eV_Å": 0}, "ground_state": {"method": "r²SCAN", "program": "dft", "energy_above_hull_meV_per_atom": 0, "magnetic_order": "none"}, "notes_on_the_results": {"notes": ["Without the coupling, neither edge is a threefold level that lies clear of the other bands, so no split-off energy is given."]}, "run_times": {"this_property": ["r²SCAN+SOC single point with band energies (12 atoms, 49 k-points, with a search for the band edges over many further k-points): 14 s on 16 vCPUs (Intel Xeon)."]}}